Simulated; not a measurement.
{"formula": "Tl3RuO7", "space_group": "Pbam", "property": "electric field gradients and quadrupole couplings", "method": {"name": "r²SCAN", "program": "dft", "known_error": "In our tests on 74 crystals, none a known magnet or with a U, 83 quadrupole couplings lay typically 10% from the measured ones, but small ones can be far off, and in four salts with nearly degenerate d orbitals Fe's Mössbauer splittings were mostly 1.6 to 3 times too large."}, "notes": ["The gradients are for atoms at rest. Vzz is the tensor's principal value of largest size. A coupling is the size of eQVzz/h, for the isotope's tabulated quadrupole moment Q (Stone, IAEA, INDC(NDS)-0833, 2021). A site's number counts its element's sites in the structure's order.", "Spin–orbit coupling is left out, which can move the gradients at and beside Tl. In our tests it moved some heavy elements' by next to nothing, and Bi's in Bi₂Se₃ by over half.", "We haven't compared a gradient at Tl1 and Tl2 with measurement, so the known error doesn't cover it.", "The gradients are those of the magnetic state, whose order, uneven filling of the orbitals or slight distortion can give a site a gradient or an asymmetry that the structure's symmetry forbids. Where it makes a site's atoms differ, the largest is given. An NQR line leaves out the hyperfine field of that order, which would split it.", "The remaining notes are on the crystal's structure and ground state.", "Without a U, r²SCAN can turn an insulating oxide or halide with moments into a metal.", "The magnetic orders were compared without spin–orbit coupling, which is strong on Ru, and can change which is lowest.", "r²SCAN can give a metal moments that are too large, or that the real one lacks, and can choose the wrong order."], "caution": "Some of these results are doubtful; see the notes after them.", "structure": {"cell": {"a": 7.468, "b": 10.578, "c": 3.666}, "sites": [["Tl", "2a", 0, 0, 0], ["Tl", "4h", 0.229, 0.2397, 0.5], ["Ru", "2c", 0, 0.5, 0], ["O", "2d", 0, 0.5, 0.5], ["O", "4g", 0.1418, 0.3478, 0], ["O", "4g", 0.2254, 0.6027, 0], ["O", "4h", 0.0343, 0.8662, 0.5]], "relaxed_in": "r²SCAN", "starting_structure": "a guess, made by putting other elements into another crystal's structure, and relaxing or resizing it with learned potentials"}, "values": {"sites": {"Tl1": {"Vzz_1e21_V_per_m2": 18.7, "asymmetry": 0.11}, "Tl2": {"Vzz_1e21_V_per_m2": 22.8, "asymmetry": 0.21}, "Ru": {"Vzz_1e21_V_per_m2": 8.47, "asymmetry": 0.17, "isotope": "101Ru", "quadrupole_coupling_size_MHz": 94.2, "highest_NQR_line_MHz": 28.1}, "O1": {"Vzz_1e21_V_per_m2": 5.18, "asymmetry": 0.42, "Vzz_axis": "along c (towards a neighbouring Ru)", "isotope": "17O", "quadrupole_coupling_size_MHz": 3.21, "highest_NQR_line_MHz": 0.932}, "O2": {"Vzz_1e21_V_per_m2": -6.13, "asymmetry": 0.69, "Vzz_axis": "at 90° to its shortest bond (to Ru)", "isotope": "17O", "quadrupole_coupling_size_MHz": 3.8, "highest_NQR_line_MHz": 1.06}, "O3": {"Vzz_1e21_V_per_m2": 4.17, "asymmetry": 0.23, "Vzz_axis": "towards a neighbouring Ru", "isotope": "17O", "quadrupole_coupling_size_MHz": 2.58, "highest_NQR_line_MHz": 0.767}, "O4": {"Vzz_1e21_V_per_m2": 2.93, "asymmetry": 0.15, "Vzz_axis": "towards a neighbouring Tl", "isotope": "17O", "quadrupole_coupling_size_MHz": 1.81, "highest_NQR_line_MHz": 0.541}}}, "ground_state": {"method": "r²SCAN", "program": "dft", "energy_above_hull_meV_per_atom": 0, "magnetic_order": "antiferromagnetic"}, "notes_on_the_results": {"notes": ["By Löwdin's projections, O1's p orbital along the axis of Vzz holds 1.52 electrons, and the two across it 1.64 each on average; O2's p orbital along the axis of Vzz holds 1.73 electrons, and the two across it 1.58 each on average; O3's p orbital along the axis of Vzz holds 1.56 electrons, and the two across it 1.66 each on average. These counts move charge from anions to cations, so they compare only between sites with like neighbours, and to about 0.03 electron. In our tests an imbalance of under 0.2 electron followed the gradient poorly.", "At Tl1, Tl2 and Ru, a coarser mesh of k-points may change the gradient by up to a quarter, or by 0.04 × 10²¹ V/m² where it is small."]}, "run_times": {"this_property": ["r²SCAN single point with electric field gradients, 2 runs (44 atoms, spin-polarised): 59 s (96 k-points) and 90 s (200 k-points) on 16 vCPUs (Intel Xeon).", "r²SCAN single point (44 atoms, 150 k-points, spin-polarised): 2.1 min on 16 vCPUs (Intel Xeon).", "Together these used 74 vCPU-minutes."]}}